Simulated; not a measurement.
{"formula": "RhOF", "space_group": "Pmmn", "property": "phonon spectrum", "method": {"name": "harmonic phonons by finite displacements in r²SCAN+rVV10", "program": "The DFT code for the forces and phonopy 4.13 for the interpolation, with our own scripts for the force constants and sums", "known_error": "In our tests of r²SCAN on insulators without moments, the highest optical frequency at Γ, without any longitudinal shift, was typically 1.3% from the measured one (91 crystals) and the entropy at 298 K 1.2% (62), with nine in ten within about 6 and 4%, but one soft polar mode was 30% too low."}, "notes": ["The force constants are from frozen waves at 12 distinct wavevectors, on a superlattice that is at least 8 Å across.", "The LO–TO splitting is from Born charges and ε∞ found by perturbation theory with r²SCAN.", "The optical frequencies at Γ are without the shift of the longitudinal modes.", "The sums over the modes are given whether or not the crystal survives to each temperature, and leave out anharmonicity and thermal expansion.", "An instability between the calculated wavevectors could be missed, as could a weak one to a uniform strain.", "The Debye temperature is that of a Debye spectrum with the same mean frequency, and can lie far from the usual one, which rests on the sound waves.", "The dispersion's lines are in the reciprocal axes of the conventional cell, and run from Γ up to the wave that doubles the primitive cell. A point with * is interpolated, which is least sure for the lowest branches, and can make a real mode imaginary. At ζ = 0 the longitudinal modes have their shift for that direction. On a superlattice under 10 Å across, a low mode with * can be off by half or more, as one was in our test of HfVGe. Here the interpolation may well make the lowest modes too soft.", "A negative frequency is an imaginary one.", "Wavevectors q are in the reciprocal axes of the conventional cell."], "caution": "Some of these results are doubtful; see the notes after them.", "values": {"has_imaginary_modes": false, "highest_frequency_cm-1": 632, "optical_frequencies_at_gamma_cm-1": [140, 165, 190, 218, 302, 443, 458, 460, 465, 505, 537, 561, 570, 575, 613], "highest_longitudinal_frequency_at_gamma_cm-1": 627, "frequencies_at_zone_boundary_cm-1": {"q = (0, 0, 1/2)": [40, 48, 68, 106, 181, 198, 220, 293, 441, 460, 466, 479, 502, 537, 561, 574, 574, 630], "q = (0, 1/2, 1/2)": [103, 103, 137, 137, 185, 185, 292, 292, 450, 450, 468, 468, 515, 515, 562, 562, 632, 632], "q = (0, 1/2, 0)": [108, 108, 139, 139, 166, 166, 301, 301, 450, 450, 476, 476, 515, 515, 552, 552, 632, 632], "q = (1/2, 0, 1/2)": [174, 174, 211, 211, 220, 220, 304, 304, 430, 430, 455, 455, 515, 515, 546, 546, 575, 575], "q = (1/2, 0, 0)": [178, 178, 212, 212, 217, 217, 304, 304, 420, 420, 453, 453, 515, 515, 548, 548, 583, 583], "q = (1/2, 1/2, 1/2)": [188, 188, 227, 227, 245, 245, 312, 312, 427, 427, 447, 447, 516, 516, 530, 530, 630, 630], "q = (1/2, 1/2, 0)": [194, 194, 221, 221, 242, 242, 312, 312, 423, 423, 438, 438, 518, 518, 542, 542, 630, 630]}, "dispersion_cm-1": {"(ζ, 0, 0)": {"ζ = 0": [0, 0, 0, 140, 165, 190, 218, 302, 458, 460, 465, 486, 505, 537, 561, 570, 613, 622], "ζ = 1/8*": [32, 40, 91, 162, 172, 206, 218, 294, 458, 465, 467, 480, 501, 542, 557, 565, 604, 618], "ζ = 1/4": [82, 97, 169, 187, 199, 232, 244, 271, 455, 458, 463, 475, 490, 548, 548, 558, 588, 608], "ζ = 3/8*": [128, 166, 201, 213, 217, 233, 275, 286, 424, 445, 454, 469, 493, 533, 548, 553, 580, 594], "ζ = 1/2": [178, 178, 212, 212, 217, 217, 304, 304, 420, 420, 453, 453, 515, 515, 548, 548, 583, 583]}, "(0, ζ, 0)": {"ζ = 0": [0, 0, 0, 153, 165, 190, 218, 302, 443, 458, 460, 505, 537, 542, 561, 570, 575, 613], "ζ = 1/8*": [-38, 38, 75, 169, 169, 187, 212, 306, 444, 457, 458, 496, 532, 553, 568, 570, 577, 611], "ζ = 1/4*": [-33, 74, 115, 173, 179, 188, 224, 314, 445, 456, 460, 488, 521, 551, 551, 574, 602, 615], "ζ = 3/8*": [62, 108, 129, 163, 170, 171, 270, 315, 448, 453, 467, 482, 513, 530, 548, 563, 623, 628], "ζ = 1/2": [108, 108, 139, 139, 166, 166, 301, 301, 450, 450, 476, 476, 515, 515, 552, 552, 632, 632]}, "(0, 0, ζ)": {"ζ = 0": [0, 0, 0, 140, 165, 190, 218, 302, 443, 458, 465, 489, 505, 537, 561, 570, 575, 627], "ζ = 1/8*": [14, 17, 25, 133, 173, 189, 218, 301, 443, 459, 465, 487, 504, 537, 561, 571, 575, 627], "ζ = 1/4*": [27, 33, 47, 120, 185, 186, 219, 298, 442, 459, 465, 484, 504, 537, 561, 572, 575, 628], "ζ = 3/8*": [36, 44, 62, 110, 182, 195, 219, 295, 441, 460, 466, 480, 502, 537, 561, 574, 574, 630], "ζ = 1/2": [40, 48, 68, 106, 181, 198, 220, 293, 441, 460, 466, 479, 502, 537, 561, 574, 574, 630]}}, "density_of_states": {"bin_width_cm-1": 40, "percent_of_modes": [1, 2, 3, 5, 11, 10, 5, 7, 0, 0, 4, 17, 5, 15, 8, 6]}, "mean_frequency_cm-1": 376, "mean_frequency_by_element_cm-1": {"Rh": 253, "O": 531, "F": 343}, "debye_temperature_of_the_mean_frequency_K": 721, "widest_gap_cm-1": 101, "branch_groups": [{"branches": 8, "range_cm-1": [0, 315], "kinetic_energy_percent": {"Rh": 62, "F": 33}}, {"branches": 10, "range_cm-1": [416, 632], "kinetic_energy_percent": {"O": 56, "F": 33, "Rh": 10}}], "zero_point_energy_meV_per_atom": 69.9, "vibrational_free_energy_meV_per_atom": {"50 K": 70, "100 K": 68, "200 K": 61, "298 K": 46, "600 K": -33, "1000 K": -194}, "vibrational_entropy_J_per_K_mol_atoms": {"50 K": 1.0, "100 K": 3.8, "200 K": 10.9, "298 K": 17.5, "600 K": 32.3, "1000 K": 44.4}, "isochoric_heat_capacity_J_per_K_mol_atoms": {"50 K": 2.1, "100 K": 6.5, "200 K": 14.2, "298 K": 18.6, "600 K": 23.0, "1000 K": 24.2}, "isochoric_specific_heat_at_298_K_J_per_g_K": 0.406, "mean_on_site_force_constant_N_per_m": {"Rh": 496, "O": 277, "F": 154}, "rms_displacement_along_one_axis_at_298_K_Å": null, "rms_displacement_along_one_axis_at_0_K_Å": null, "rms_displacement_by_axis_at_298_K_Å": null}, "structure": {"origin_choice": 2, "cell": {"a": 3.087, "b": 4.016, "c": 5.502}, "sites": [["Rh", "2a", 0.25, 0.25, 0.157], ["O", "2b", 0.25, 0.75, 0.0806], ["F", "2b", 0.25, 0.75, 0.6058]], "relaxed_in": "r²SCAN+rVV10", "starting_structure": "a calculated one from the Open Quantum Materials Database"}, "ground_state": {"method": "r²SCAN+rVV10", "program": "dft", "energy_above_hull_meV_per_atom": 65, "magnetic_order": "none"}, "notes_on_the_results": {"notes": ["No mode is imaginary at the wavevectors that were calculated. Between them the interpolation dips to 43i cm⁻¹ in a few modes, which is probably its own error. Calculated directly at q = (0, 1/5, 0), where it gave 42i, the lowest mode is 35 cm⁻¹.", "The zone's boundary is listed only where a wave doubles the cell. The softest mode there has 80% of its kinetic energy on Rh and 17% on O, and moves the atoms mostly along b. O moves furthest.", "The displacements are unsettled and may be far off, and the sums at 50 to 200 K are less sure than the rest, since they rest on the longest waves, which the interpolation makes too soft.", "The remaining notes are on the crystal's structure and ground state.", "In our tests on compounds of Rh, Ir, Pd, Pt or Au with oxygen or a halogen, so narrow a gap in r²SCAN+rVV10 was typically 45 to 65% narrower than HSE06's, which may itself be too wide."]}, "run_times": {"this_property": ["r²SCAN+rVV10 single point, 2 runs (6 atoms): 10 s (700 k-points) and 12 s (768 k-points) on 4 vCPUs.", "r²SCAN+rVV10 single point, 44 runs: from 9 s (6 atoms, 768 k-points) to 80 s (24 atoms, 192 k-points) on 16 vCPUs, summing to 16 min.", "r²SCAN DFPT permittivity and Born charges with their ground state (6 atoms, 540 k-points, further k-points of its own for the field's response): 23 s on 16 vCPUs (Intel Xeon).", "phonopy, phonon spectrum and thermal properties from given force constants (6 atoms): 2 s on 4 vCPUs (AMD EPYC).", "phonopy, phonon density of states from given force constants (6 atoms): 2 s on 4 vCPUs (AMD EPYC).", "phonopy, phonon dispersion from given force constants (6 atoms): 2 s on 4 vCPUs (AMD EPYC).", "Together these used 4.3 vCPU-hours."]}}